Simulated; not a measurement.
{"formula": "YIr2Al2", "space_group": "P4/nmm", "property": "Bader charges", "method": {"name": "r²SCAN, with Bader's analysis of the density", "program": "our DFT code", "known_error": "In our tests on over 100 crystals, our DFT code's and VASP's mean charges of an element differed by 0.01 e in the median, and by about 0.3 e at most, in perchlorates, where our DFT code's match a calculation with all the electrons."}, "notes": ["Sites are numbered by element in the order of the structure's list, and are given only where an element's atoms differ by 0.05 e or more.", "A Bader charge is not an oxidation state: in a salt it's usually smaller, and in an alloy it also counts how the atoms share the space.", "Our own script averages the atoms' charges, and gives any maximum of the density on a bond between two like atoms of a non-metal or metalloid to those atoms.", "Electrons between the atoms, as in an electride, count as an atom's unless the density has a maximum there.", "The values leave out spin–orbit coupling."], "structure": {"origin_choice": 2, "cell": {"a": 4.219, "c": 10.022}, "sites": [["Y", "2c", 0.25, 0.25, 0.2354], ["Ir", "2a", 0.75, 0.25, 0], ["Ir", "2c", 0.25, 0.25, 0.6331], ["Al", "2b", 0.75, 0.25, 0.5], ["Al", "2c", 0.25, 0.25, 0.8771]], "relaxed_in": "r²SCAN", "starting_structure": "a calculated one from the Alexandria database"}, "values": {"mean_charges_e": {"Y": 1.86, "Ir": -2.88, "Al": 1.96}, "charges_of_unlike_sites_e": {"Ir1": -2.29, "Ir2": -3.47, "Al1": 1.9, "Al2": 2.01}, "mean_basin_volumes_Å3": {"Y": 15.1, "Ir": 30.9, "Al": 6.2}}, "ground_state": {"method": "r²SCAN", "program": "our DFT code", "energy_above_hull_meV_per_atom": 35, "magnetic_order": "none"}, "run_times": {"this_property": ["Our DFT code, r²SCAN single point with Bader charges (10 atoms, 486 k-points): 42 s on 4 vCPUs (Intel Xeon)."]}}